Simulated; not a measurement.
{"formula": "ScZrCoRu", "space_group": "P4mm", "property": "magnetic moments under pressure", "method": {"name": "r²SCAN, from cells of slightly less and more volume with the shape and atoms relaxed, at 0 K", "program": "dft", "known_error": "In our tests of r²SCAN on three strongly magnetic metals, the net moment's fall with pressure was within 12% of the measured one in two of them, but three times too small in YFe₂, and in 29 crystals whose d ln m/d ln V was 1 or more, another meta-GGA found no magnetic order in half, and typically differed by a factor of two in the rest."}, "notes": ["The remaining notes are on the crystal's structure and ground state.", "r²SCAN puts the magnetic metals Cr, Fe and Co too low in energy beside many of their compounds, so one that has been made can seem unstable, most of all where that element is among its competing phases.", "r²SCAN can give a metal moments that are too large, or that the real one lacks, and can choose the wrong order."], "values": {"log_moment_slope_with_log_volume": 1.94, "hydrostatic_bulk_modulus_GPa": 140}, "structure": {"cell": {"a": 3.21, "c": 6.405}, "sites": [["Sc", "1a", 0, 0, 0], ["Zr", "1a", 0, 0, 0.497], ["Co", "1b", 0.5, 0.5, 0.2531], ["Ru", "1b", 0.5, 0.5, 0.7443]], "relaxed_in": "r²SCAN", "starting_structure": "a calculated one from the Alexandria database"}, "ground_state": {"method": "r²SCAN", "program": "dft", "energy_above_hull_meV_per_atom": 13, "magnetic_order": "ferromagnetic"}, "notes_on_the_results": {"notes": ["With 2% less and more volume (steps of 0.02 in ln V), and the shape and atoms relaxed, in the same magnetic order, the pressure changes by +2.91 and −2.68 GPa, which is a bulk modulus of 140 GPa. Each 1% of volume changes a by 0.31% and c by 0.38%.", "The integral of the spin density's size, which is 0.56 μB per atom, changes by −3.93% when squeezed and by +3.84% when stretched, so d ln m/d ln V is 1.94. The net moment changes by +0.001 and −0.002 μB per formula unit."]}, "run_times": {"this_property": ["r²SCAN relaxation in a fixed cell, 5 runs (4 atoms, 3,150 k-points, spin-polarised): from 23 s (2 steps) to 36 s (4 steps) on 16 vCPUs, summing to 2.4 min."]}}